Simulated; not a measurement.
{"formula": "Na2LuMoO4(PO4)", "space_group": "Ibca", "property": "point defect", "of": {"defect": "interstitial O"}, "method": {"name": "r²SCAN supercell at one k-point, searched from several starting structures in PBEsol, relaxed in VASP, given its energies by single points in our DFT code, corrected for its size, and set against HSE06's band edges", "program": "VASP 6.6.1 for the supercells' structures, with our DFT code for their energies, our DFT code for the band edges and the permittivity, and pydefect 0.10.1 for the correction", "known_error": "This sort of defect wasn't checked systematically, but donors' levels deeper than 0.1 eV were 0.4 eV from measured ones on average, and anion vacancies' 0.6 eV; formation energies were 0.5 eV off for Schottky and Frenkel pairs, nearly all in halides, and a like calculation of neutral oxygen vacancies was 0.8 eV off. All those tests but the oxygen vacancies' had VASP's energies for the supercells, and not our DFT code's. The cells weren't relaxed again in our DFT code, which would usually change the energies only slightly. A capture's relaxation and emission peak are more sensitive to that."}, "notes": ["Charges from +2 to −2 were calculated, in a supercell of 104 atoms whose images lie 11.3 Å apart. There, at one mean-value k-point, away from Γ, VASP relaxed 16 defect structures with PBEsol, and then, with r²SCAN, the best at each charge that the defect held. A relaxation stops, often at its first step in the second functional, once it is predicted to gain under 4 meV more in the first or 8 meV in the second, and that gain is counted. One that runs out of steps may have up to 50 meV left. The size correction (after Kumagai and Oba) uses a static permittivity of 6 to 26 by axis.", "The remaining notes are on the crystal's structure and ground state.", "In a wide-gap oxide of Ti, V, Nb, Ta, Mo or W, the gap in r²SCAN is typically 0 to 15% below the measured edge of absorption, by our tests."], "structure": {"cell": {"a": 6.772, "b": 11.962, "c": 17.936}, "sites": [["Na", "16f", 0.0077, 0.0588, 0.1536], ["Lu", "8d", 0.25, 0.3207, 0], ["Mo", "8e", 0, 0.25, 0.3239], ["P", "8d", 0.25, 0.0676, 0], ["O", "16f", 0.0387, 0.1296, 0.7701], ["O", "16f", 0.0728, 0.1482, 0.0069], ["O", "16f", 0.214, 0.2278, 0.3802], ["O", "16f", 0.2402, 0.009, 0.5684]], "relaxed_in": "r²SCAN", "starting_structure": "a calculated one from the Materials Project"}, "values": {"host_band_gap_eV": 5.71, "stable_charges": [2, 1, 0, -1, -2], "transition_levels": [{"charges": "+2/+1", "above_valence_band_eV": 0.45, "below_conduction_band_eV": 5.27}, {"charges": "+1/0", "above_valence_band_eV": 1.54, "below_conduction_band_eV": 4.17}, {"charges": "0/-1", "above_valence_band_eV": 3.34, "below_conduction_band_eV": 2.37}, {"charges": "-1/-2", "above_valence_band_eV": 3.48, "below_conduction_band_eV": 2.24}], "formation_energy_with_fermi_level_at_valence_band_top_eV": {"+2": 0.11, "+1": 0.56, "0": 2.1, "-1": 5.44, "-2": 8.92}, "formation_energy_with_fermi_level_in_mid_gap_eV": 2.1, "growth_for_these_energies": {"favours_the_defect": "most", "chemical_potentials_from_elements_at_0_K_eV": {"O": -1.1}, "in_equilibrium_with": ["the phases into which the crystal would decompose, in its place", "O₂ gas at 1000 K and 1 bar"]}, "opposite_growth": {"chemical_potentials_from_elements_at_0_K_eV": {"O": -3.14}, "in_equilibrium_with": ["the phases into which the crystal would decompose, in its place", "solid LuPO₄ from the Materials Project", "solid Na₂MoO₄ from the Materials Project", "solid Lu₅Mo₂O₁₂ (structure by analogy)", "solid NaMo₄O₆ from the Materials Project", "solid Na₃Lu(PO₄)₂ (structure by analogy)"], "adds_to_formation_energy_eV": 2.04}, "unpaired_electrons": {"+2": 0, "+1": 1, "0": 0, "-1": 1, "-2": 0}, "capture_of_a_carrier": {"charge_before": -1, "captures": "hole", "zero_phonon_line_eV": 3.34, "relaxation_energy_eV": null, "mean_phonon_energy_meV": null, "huang_rhys_factor": null, "classical_barrier_to_nonradiative_capture_eV": null, "emission_peak_if_radiative_eV": null, "emission_width_at_300_K_eV": null}}, "ground_state": {"method": "r²SCAN", "program": "our DFT code", "energy_above_hull_meV_per_atom": 19, "magnetic_order": "none"}, "notes_on_the_results": {"notes": ["Aligned by the mean electrostatic potential, HSE06's valence-band top lies 0.80 eV below r²SCAN's, and its conduction-band bottom 0.37 eV above r²SCAN's, whose gap is 4.55 eV with the supercell's settings. Unless it is said below, a deep level stays put while those edges move, so its depth changes by that edge's shift.", "The formation energies and levels are from single points in our DFT code with r²SCAN, at the same k-point, on the structures that VASP relaxed: the perfect cell's and the defect's at charges of +2, +1, 0, −1 and −2. The elements' energies are our DFT code's too, as the chemical potentials are. The structures, the spins, the orbitals that decide which states count and the relaxation that follows a capture are VASP's. So are r²SCAN's own gap and band edges above, and the energy by which the perfect crystal traps a carrier, which therefore compares only roughly with the energies here.", "At a charge of −2, it has 2 Mo at 1.87 to 2.37 Å and 2 Na at 2.27 to 2.40 Å, and one Na atom has moved 1.3 Å towards it. At a charge of −1, with one unpaired electron and 90% of the atoms' spin on two O, it has 1 Mo at 1.90 Å, 1 O at 2.13 Å and 1 Na at 2.40 Å, and one O atom has moved 1.1 Å away from it. At a charge of 0, it has 1 O at 1.51 Å, and one O atom has moved 0.7 Å away from it. At a charge of +1, with one unpaired electron and 90% of the atoms' spin on two O, it has 1 O at 1.35 Å. At a charge of +2, it has 2 O at 1.44 to 1.47 Å, and one O atom has moved 1.0 Å towards it.", "These energies put the crystal 19 meV per atom above its competing phases of other formulas, which is within the functional's error, so it is taken as level with them, which narrows the chemical potentials' range or fixes them. From its element at 0 K, whatever else that would form, it costs 1.10 eV less.", "At a charge of −1 the defect can capture a hole from the valence-band top, which frees 3.34 eV. The energy that the atoms then give to phonons is uncertain, since before they move the captured carrier may lie partly in a band, so it isn't given, and nor is what follows from it. Any error in HSE06's gap passes into these energies. The hole is taken from its band's edge, though by this method it first traps itself in this crystal, by 0.95 eV, which would lower the zero-phonon line by as much.", "O₂ is taken as no richer than at 1000 K and 1 bar, and all else is at 0 K. With the Fermi level less than 1.25 eV below the conduction-band bottom its energy is below zero, so it would form until it had pushed the Fermi level back.", "The level (+2/+1) lies inside r²SCAN's own valence band, and would leave the gap if it moved with that edge to HSE06's. By this method, the last hole at a charge of +2 is bound hardly more deeply, if at all, than one that traps itself in the perfect crystal, which gains 0.95 eV with its self-interaction avoided. So it may belong or pass to the host, and that charge may not be stable. The charge −1 is stable by only 0.07 eV, which is within this method's error, so it may not be stable at all. Each charge's spin was chosen at a k-point that splits degenerate levels, and in PBEsol unless another came close there, so a higher one may be the true one. Only its likeliest places were calculated, so a lower one may have been missed. Only the nearest neighbours are listed, so longer bonds may be left out. In such a compound of Mo, HSE06's gap may be too wide as well as too narrow, and the levels' depths err with it. The edges' error also passes into the formation energies of charged states, and of those with a shallow or localised carrier."]}, "run_times": {"this_property": ["Our DFT code, r²SCAN single point (52 atoms, 16 k-points): 37 s on 4 vCPUs (Intel Xeon).", "Our DFT code, HSE06 single point with band energies (52 atoms, 16 k-points, bands at 2 k-points): 4.6 min on 32 vCPUs (Intel Xeon).", "Our DFT code, r²SCAN single point with band energies (52 atoms, 45 k-points, bands at 4 k-points): 22 s on 16 vCPUs (Intel Xeon).", "Our DFT code, r²SCAN DFPT Γ-point phonons, permittivity and Born charges with their ground state (52 atoms, 16 k-points, further k-points of its own for the field's response): 9.2 min on 16 vCPUs (Intel Xeon).", "pydefect, finite-size charge corrections, 16 runs: 2 to 3 s each on 4 vCPUs (AMD EPYC), summing to 39 s.", "Our DFT code, r²SCAN single point, 6 runs (1 k-point): from 31 s (104 atoms) to 5.6 min (105 atoms, spin-polarised, charged cell) on 4 vCPUs (Intel Xeon), summing to 13 min.", "Its runs, timed or not, include those on the perfect crystal, and any on an element, but not those behind its hull of competing phases."]}}